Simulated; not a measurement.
{"formula": "Cu2HgI4", "space_group": "I-42m", "property": "dielectric response", "method": {"name": "r²SCAN perturbation theory for the field, and r²SCAN+rVV10 finite displacements for the vibrations, at 0 K", "program": "dft", "known_error": "In our tests against measurements, in r²SCAN, electronic permittivities over 5, in transition metals' compounds, were typically 16% too high (12 crystals), and static ones under 20 in those compounds were 13% off (10, mostly measured at room temperature)."}, "notes": ["In our tests on crystals that have gaps under 1.5 eV and no Pb or Bi, the electronic permittivity was up to 40% off.", "Our six compounds of Cu had electronic permittivities 15 to 38% too high.", "The indices and the reflectance, at normal incidence, hold well below the gap and above the vibrations, and the polarisability is by Clausius and Mossotti's relation. A single permittivity is a mean over directions, and the single index and the reflectance follow from the mean electronic permittivity. The principal indices are listed lowest first, and the birefringence is their spread.", "Tensors have x along a and y in the plane of a and b, and a Born tensor is that of the atom at its site's listed position, with a row for each direction of the field.", "The listed frequencies are harmonic, at Γ and transverse, with each degenerate set given once. Stability away from Γ wasn't calculated.", "The static permittivity is for a cell that keeps its shape, so it leaves out any part from a piezoelectric strain.", "The values leave out spin–orbit coupling.", "The remaining notes are on the crystal's structure and ground state.", "r²SCAN binds monovalent Cu in halides too weakly against divalent Cu and the metal, by 0.3 to 0.5 eV for each Cu atom in our tests against measurement. So it makes the real CuCl, CuBr and CuI unstable, and halides with less Cu too stable.", "r²SCAN+rVV10 puts Cu's and Ag's filled d levels too high, so such a compound's gap is typically 1 to 2 eV too narrow, and can close.", "With spin–orbit coupling a gap in r²SCAN+rVV10 is usually too narrow, so it needn't be nearer the real one than the gap without."], "caution": "Some of these results are doubtful; see the notes after them.", "values": {"static_permittivity": 9.23, "electronic_permittivity": 6.47, "ionic_permittivity": 2.75, "refractive_index": 2.54, "principal_refractive_indices": [2.533, 2.533, 2.567], "birefringence": 0.034, "reflectance_below_the_gap": 0.19, "electronic_polarisability_Å3_per_formula_unit": 34.6, "static_permittivity_tensor": [[8.9, 0, 0], [0, 8.9, 0], [0, 0, 9.87]], "electronic_permittivity_tensor": [[6.42, 0, 0], [0, 6.42, 0], [0, 0, 6.59]], "born_charges_e": [{"site": "Cu", "mean": 1.02, "tensor": [[1.1, 0.06, 0], [-0.06, 1.1, 0], [0, 0, 0.88]]}, {"site": "Hg", "mean": 2.68, "tensor": [[2.53, 0, 0], [0, 2.53, 0], [0, 0, 2.99]]}, {"site": "I", "mean": -1.18, "tensor": [[-1.18, -0.1, -0.34], [-0.1, -1.18, -0.34], [-0.42, -0.42, -1.19]]}], "infrared_active_frequencies_cm-1": [36, 52, 52, 115, 128, 131, 135, 138], "permittivity_that_each_adds": [0.32, 0.65, 0.16, 1.03, 0.37, 0.07, 0.07, 0.09], "other_optical_frequencies_cm-1": [56, 90, 121, 125, 145], "highest_polar_longitudinal_frequency_cm-1": 142}, "measured": ["Measured on Cu2HgI4 (I-42m): refractive index 2.168 (film, at 1064 nm)."], "structure": {"cell": {"a": 6.03, "c": 12.348}, "sites": [["Cu", "4d", 0, 0.5, 0.25], ["Hg", "2a", 0, 0, 0], ["I", "8i", 0.2273, 0.2273, 0.3692]], "relaxed_in": "r²SCAN+rVV10", "starting_structure": "a measured one from the Crystallography Open Database"}, "ground_state": {"method": "r²SCAN+rVV10", "program": "dft", "energy_above_hull_meV_per_atom": 5, "magnetic_order": "none"}, "notes_on_the_results": {"notes": ["The least direct gap is only 0.88 eV in r²SCAN+rVV10, whose gaps are usually too narrow, so the electronic permittivity and the figures that grow with it may be too large. In our tests r²SCAN's ε∞ was 7% above measurement in GaAs, but 29% in Cu₂O, whose band edge has d states.", "Of the 2.75 that the ions add to the mean permittivity, 1.03 comes from the vibration at 115 cm⁻¹ (kinetic energy 44% I, 30% Cu and 26% Hg), 0.65 from that at 52 cm⁻¹ (55% Hg and 43% I) and 0.37 from that at 128 cm⁻¹ (77% I and 18% Hg). The lowest vibration that adds 0.1 or more is at 36 cm⁻¹ (45% Hg, 36% I and 19% Cu), and adds 0.32. The polar vibrations' mean frequency, weighted by what each adds and taken over inverse squares, is 65 cm⁻¹.", "The lowest optical vibration's kinetic energy is 45% Hg, 36% I and 19% Cu, and the highest one's 54% I and 46% Cu."]}, "run_times": {"this_property": ["r²SCAN+rVV10 finite-difference Γ-point phonons with their ground state (7 atoms, 5×5×5 k-mesh): 46 s on 16 vCPUs (AMD EPYC).", "r²SCAN DFPT permittivity and Born charges with their ground state (7 atoms, 5×5×5 k-mesh, 7×7×7 k-mesh for the density and further k-points of its own for the field's response): 41 s on 16 vCPUs (AMD EPYC).", "Together these used 23 vCPU-minutes."]}}